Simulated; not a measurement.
{"formula": "C32H28F6N8O4Zn", "space_group": "P-1", "property": "point defect", "of": {"defect": "H vacancy", "site": ["H", "2i", 0.1518, 0.6929, 0.35]}, "method": {"name": "r²SCAN+rVV10 supercell at one k-point, searched from several starting structures in PBEsol, corrected for its size, and set against HSE06's band edges", "program": "VASP 6.6.1, with our DFT code for the band edges and the permittivity, and pydefect 0.10.1 for the correction"}, "notes": ["Charges from +3 to −1 were calculated, in a supercell of 79 atoms whose images lie 8.5 Å apart. There, at one mean-value k-point, away from Γ, VASP relaxed ten defect structures with PBEsol, and then, with r²SCAN+rVV10, the best at each charge that the defect held. A relaxation stops, often at its first step in the second functional, once it is predicted to gain under 4 meV more in the first or 8 meV in the second, and that gain is counted. One that runs out of steps may have up to 50 meV left. The size correction (after Kumagai and Oba) uses a static permittivity of 3.3 to 3.6 by axis. Of the 14 sites that H has, only three were calculated.", "The remaining notes are on the crystal's structure and ground state.", "The gap in r²SCAN+rVV10 is typically 20 to 30% too narrow, by our tests."], "caution": "Some of these results are doubtful; see the notes after them.", "values": {"host_band_gap_eV": 5.27, "stable_charges": [0, -1], "further_charges_may_be_stable": true, "transition_levels": [{"charges": "0/-1", "above_valence_band_eV": 3.66, "below_conduction_band_eV": 1.61}], "formation_energy_with_fermi_level_at_valence_band_top_eV": {"+1": 2.19, "0": 2.05, "-1": 5.71}, "formation_energy_with_fermi_level_in_mid_gap_eV": 2.05, "growth_for_these_energies": {"chemical_potentials_from_elements_at_0_K_eV": {"H": -0.58}, "in_equilibrium_with": ["the phases into which the crystal would decompose, in its place", "elemental C", "solid C₃H₆N₆"]}, "opposite_growth": {"chemical_potentials_from_elements_at_0_K_eV": {"H": -0.52}, "in_equilibrium_with": ["the phases into which the crystal would decompose, in its place", "elemental C", "solid C₃H₆N₆", "solid ZnCO₃ from the Materials Project", "solid NH₄CH₂O₂N from the Materials Project", "solid ZnO from the Materials Project"], "adds_to_formation_energy_eV": 0.05}, "unpaired_electrons": {"0": 1, "-1": 0}, "capture_of_a_carrier": {"charge_before": -1, "captures": "hole", "zero_phonon_line_eV": 3.66, "relaxation_energy_eV": 0.69, "mean_phonon_energy_meV": 109, "huang_rhys_factor": null, "classical_barrier_to_nonradiative_capture_eV": 3.17, "emission_peak_if_radiative_eV": 2.97, "emission_width_at_300_K_eV": 0.66}}, "structure": {"cell": {"a": 8.549, "b": 9.189, "c": 11.257, "alpha": 83.12, "beta": 69.02, "gamma": 68.01}, "sites": [["Zn", "1a", 0, 0, 0], ["C", "2i", 0.0108, 0.3094, 0.3957], ["C", "2i", 0.018, 0.184, 0.2063], ["C", "2i", 0.0958, 0.6302, 0.0623], ["C", "2i", 0.1036, 0.9067, 0.608], ["C", "2i", 0.1063, 0.9844, 0.703], ["C", "2i", 0.1611, 0.5715, 0.5238], ["C", "2i", 0.2204, 0.5133, 0.103], ["C", "2i", 0.2278, 0.5923, 0.3933], ["C", "2i", 0.2574, 0.4424, 0.58], ["C", "2i", 0.2694, 0.7339, 0.0894], ["C", "2i", 0.3583, 0.0917, 0.8795], ["C", "2i", 0.3898, 0.4853, 0.3182], ["C", "2i", 0.4188, 0.3354, 0.5053], ["C", "2i", 0.4676, 0.5081, 0.1774], ["C", "2i", 0.4843, 0.3565, 0.3749], ["C", "2i", 0.4674, 0.9915, 0.2329], ["O", "2i", 0.2606, 0.0107, 0.9149], ["O", "2i", 0.3383, 0.2202, 0.9177], ["N", "2i", 0.0232, 0.8004, 0.6673], ["N", "2i", 0.0306, 0.9262, 0.8184], ["N", "2i", 0.1283, 0.7673, 0.0537], ["N", "2i", 0.3292, 0.5814, 0.12], ["H", "2i", -0.0159, 0.6263, 0.0408], ["H", "2i", 0.0897, 0.3663, 0.3213], ["H", "2i", 0.0926, 0.2423, 0.4532], ["H", "2i", 0.0885, 0.2484, 0.1352], ["H", "2i", 0.1535, 0.914, 0.5058], ["H", "2i", 0.1597, 0.0755, 0.6963], ["H", "2i", 0.1518, 0.6929, 0.35], ["H", "2i", 0.2058, 0.4259, 0.682], ["H", "2i", 0.2498, 0.3889, 0.1131], ["H", "2i", 0.3329, 0.814, 0.0929], ["H", "2i", 0.3913, 0.7288, 0.6836], ["H", "2i", 0.444, 0.6053, 0.8694], ["H", "2i", 0.4936, 0.2346, 0.5482], ["H", "2i", 0.4539, 0.4159, 0.8416], ["F", "2i", 0.3475, 0.9185, 0.2678], ["F", "2i", 0.3829, 0.1398, 0.2031], ["F", "2i", 0.4954, 0.999, 0.662]], "relaxed_in": "r²SCAN+rVV10", "starting_structure": "a measured one from the Crystallography Open Database"}, "ground_state": {"method": "r²SCAN+rVV10", "program": "our DFT code", "energy_above_hull_meV_per_atom": 280, "magnetic_order": "none"}, "notes_on_the_results": {"notes": ["Aligned by the mean electrostatic potential, HSE06's valence-band top lies 0.45 eV below r²SCAN+rVV10's, and its conduction-band bottom 0.44 eV above r²SCAN+rVV10's, whose gap is 4.39 eV with the supercell's settings. Unless it is said below, a deep level stays put while those edges move, so its depth changes by that edge's shift.", "No positive state was found to be stable in the gap (though the crossing (+1/0) lies only 0.14 eV inside the valence band).", "At a charge of 0, with one unpaired electron and 71% of the atoms' spin on one C, its nearest C (at first 1.09 Å away) moves about 0.1 Å outwards. At a charge of −1, its nearest C (at first 1.09 Å away) moves about 0.1 Å inwards.", "By these energies the crystal can't form from F₂, H₂, N₂ and O₂ at 1000 K and 1 bar (−1.09 eV for F, −0.71 eV for H, −1.03 eV for N and −1.10 eV for O), so, of the growths that its competing phases allow, the one that needs the least of those gases is taken, whether or not it is the best. These energies put the crystal 280 meV per atom above its competing phases of other formulas, so it is taken as level with them, which narrows the chemical potentials' range or fixes them.", "At a charge of −1 the defect can capture a hole from the valence-band top, which frees 3.66 eV. The atoms then move, by 2.6 amu^½ Å in mass-weighted distance, and give 0.69 eV to phonons, so the emission peaks at 2.97 eV. Of that relaxation, 0.21 eV is the correction for the cell's size, mostly for the ions' polarisation beyond it. The motion and its forces are only those within the cell. By the forces that set off that motion, the phonons' mean energy is 109 meV, and so the Huang–Rhys factor is 6.4. That makes the band 0.65 eV wide at half its height in the cold, and 0.66 eV at 300 K. The two states' parabolas cross 3.2 eV up, which is the classical barrier to capture without light. Any error in HSE06's gap passes into these energies. Stiff modes rule the phonons' mean energy, and far softer ones the atoms' motion, so that Huang–Rhys factor can't be trusted. The hole is taken from its band's edge, though by this method it first traps itself in this crystal, by 0.46 eV, which would lower the zero-phonon line by as much. In our tests in GaN, this method's emission peaks were 0.15 to 0.9 eV too low.", "It didn't settle on every site, so a lower one may have been missed.", "A separate search, for the crystal's doping limits, found this defect lower, with a formation energy at the valence-band top of 4.87 eV at a charge of −1, though perhaps on another site. So a stable charge or a level may be missing or wrong here.", "No growth is in equilibrium with so unstable a crystal. Its own atoms' chemical potentials are on average 0.28 eV higher than those that are used, and one element's may be many times that, which would shift the formation energies, but not the levels.", "HSE06 often makes so wide a gap too narrow, by a few tenths of an eV or, in the widest, by over 2 eV, so levels may lie further from one edge or both than is given, and one just inside the true gap may be missed. The edges' error also passes into the formation energies of charged states, and of those with a shallow or localised carrier."], "on_the_method": {"known_error": "This sort of defect wasn't checked systematically, but donors' levels deeper than 0.1 eV were 0.4 eV from measured ones on average, and anion vacancies' 0.6 eV; formation energies were 0.5 eV off for Schottky and Frenkel pairs, nearly all in halides, and a like calculation of neutral oxygen vacancies was 0.8 eV off."}}, "run_times": {"this_property": ["Our DFT code, r²SCAN single point, 2 runs (79 atoms): 7 s (18 k-points) and 25 s (60 k-points) on 16 vCPUs (AMD EPYC).", "Our DFT code, r²SCAN single point with band energies, 4 runs (79 atoms): from 15 s (18 k-points, bands at 15 k-points) to 44 s (36 k-points, bands at 4 k-points) on 16 vCPUs, summing to 2.2 min.", "Our DFT code, HSE06 single point with band energies (79 atoms, 12 k-points, bands at 2 k-points): 5.1 min on 32 vCPUs (Intel Xeon).", "Our DFT code, r²SCAN DFPT Γ-point phonons, permittivity and Born charges with their ground state (79 atoms, 18 k-points, further k-points of its own for the field's response): 3.1 min on 16 vCPUs (AMD EPYC).", "pydefect, finite-size charge corrections, 9 runs: 2 s each on 4 vCPUs, summing to 18 s.", "Its runs, timed or not, include those on the perfect crystal, and any on an element, but not those behind its hull of competing phases."]}}